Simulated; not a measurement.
{"formula": "LaAu2In4", "space_group": "Pnma", "property": "plasma frequency and Fermi velocity", "method": {"name": "r²SCAN", "program": "The DFT code and BoltzTraP2 26.3.1", "known_error": "In our tests on 28 metals, its plasma frequencies missed the measured ones by 13% in the median and were mostly too high, most of all in the magnets Fe and FeSn, at 1.7 and 2.6 times the measured."}, "notes": ["BoltzTraP2 interpolated the bands from 2795 irreducible k-points. The sums over the Fermi surface are at 300 K, without spin–orbit coupling. The plasma frequency is Drude's, unscreened. All electrons are taken to have one mean free path λ, which isn't calculated. Correlations that make electrons heavier are left out."], "values": {"plasma_frequency_eV": 3.16, "rms_fermi_velocity_1e5_m_per_s": 5.56, "resistivity_times_mean_free_path_1e-16_ohm_m2": 29.3, "lowest_plasma_frequency_eV": 2.52, "highest_plasma_frequency_eV": 4.07, "resistivity_times_mean_free_path_along_best_axis_1e-16_ohm_m2": 17.7, "resistivity_times_mean_free_path_along_worst_axis_1e-16_ohm_m2": 45.5}, "structure": {"cell": {"a": 18.626, "b": 4.715, "c": 7.481}, "sites": [["La", "4c", 0.1415, 0.25, 0.0233], ["Au", "4c", 0.2162, 0.25, 0.5334], ["Au", "4c", 0.4634, 0.25, 0.7434], ["In", "4c", 0.0659, 0.25, 0.4815], ["In", "4c", 0.3106, 0.25, 0.2337], ["In", "4c", 0.316, 0.25, 0.8258], ["In", "4c", 0.4648, 0.25, 0.3564]], "relaxed_in": "r²SCAN", "starting_structure": "a measured one from the Crystallography Open Database"}, "ground_state": {"method": "r²SCAN", "program": "dft", "energy_above_hull_meV_per_atom": 0, "magnetic_order": "none"}, "notes_on_the_results": {"notes": ["The plasma frequency is 4.07 eV along b, 2.64 along c and 2.52 along a, with a root mean square of 3.16. On their own k-mesh, these sums have 0.29 states per eV and atom at the Fermi level.", "The resistivity times λ is 17.7 × 10⁻¹⁶ Ω m² along b, 41.7 along c and 45.5 along a, with a harmonic mean of 29.3."]}, "run_times": {"this_property": ["r²SCAN single point with band energies, 16 runs (28 atoms, 80 k-points): from 42 s (bands at 33 k-points) to 4.0 min (bands at 559 k-points) on 16 vCPUs (AMD EPYC), summing to 41 min.", "BoltzTraP2, band interpolation and Boltzmann transport, 6 runs (28 atoms): from 3 s (11 bands, 72 irreducible k-points) to 56 s (12 bands, 2,795 irreducible k-points) on 4 vCPUs (AMD EPYC), summing to 82 s.", "Together these used 11 vCPU-hours."]}}